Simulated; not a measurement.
{"series": "Responses to fields and strains: HfO2 with n Si on cation sites, in a cell of 32 formula units, stress-free", "what_changes": "the number n", "about": "These values are gathered from the members' own records, and the series may have further members that aren't given here. A pair of members is compared in the methods that have both. The methods disagree on it if two put it in opposite orders, each by more than any stated margin, and it's otherwise too close to tell if one is within that margin. Signs are counted likewise. A percentage is null where the mean size is within the margin. Agreement between methods doesn't show that they're right.", "quantities": [{"quantity": "the polar phase's mean static permittivity", "methods_and_checks": ["DFT, for one domain at 0 K, from structures that the learned potential PET-MAD proposed. Each functional has its own relaxations. Against measurements, the static permittivity of stress-free cells in r²SCAN+rVV10 had errors of −31 to +145% (8 values) in HfO2 and its alloys and −11 to +27% (6 values) in ZrO2 and its alloys."], "members": [{"member": "n = 0 (Hf32O64)", "r²SCAN+rVV10": 20.9, "r²SCAN": 21.6, "PBEsol": 22.3, "LDA": 21.1, "HSE06": 20.8}, {"member": "n = 1 (Hf31SiO64)", "r²SCAN+rVV10": 22.3, "r²SCAN": 22.8, "PBEsol": 23.4, "LDA": 21.9, "HSE06": 21.9}, {"member": "n = 2 (Hf30Si2O64)", "r²SCAN+rVV10": 23.5, "r²SCAN": 24.5, "PBEsol": 25.0, "LDA": 23.8, "HSE06": 24.1}, {"member": "n = 3 (Hf29Si3O64)", "note": "In r²SCAN+rVV10 the polar cell lies 28% of the way from the pure phase to the tetragonal phase, so its piezoelectric constants can be far from an undistorted one's. In r²SCAN+rVV10 and PBEsol the polar cell would deform if it were wholly free, so its permittivity is only that of a held cell.", "PBEsol": 29.0, "LDA": 27.3}, {"member": "n = 4 (Hf28Si4O64)", "note": "No value in r²SCAN+rVV10. It relaxed to a structure nearer to the Pbcn phase."}, {"member": "n = 6 (Hf26Si6O64)", "note": "No value in r²SCAN+rVV10. It relaxed to a structure nearer to the tetragonal phase."}]}, {"quantity": "the polar phase's e33, in C/m²", "methods_and_checks": ["DFT, for one domain at 0 K, from structures that the learned potential PET-MAD proposed. Each functional has its own relaxations. Signs are for an axis along the polarisation, as counted from the fluorite structure. This quantity wasn't checked against measurements in HfO2 or ZrO2."], "members": [{"member": "n = 0 (Hf32O64)", "r²SCAN+rVV10": -1.4, "r²SCAN": -1.27, "PBEsol": -1.34, "LDA": -1.47, "HSE06": -1.3}, {"member": "n = 1 (Hf31SiO64)", "r²SCAN+rVV10": -1.51, "r²SCAN": -1.46, "PBEsol": -1.47, "LDA": -1.56, "HSE06": -1.52}, {"member": "n = 2 (Hf30Si2O64)", "r²SCAN+rVV10": -1.93, "r²SCAN": -2.08, "PBEsol": -1.84, "LDA": -1.78, "HSE06": -2.4}, {"member": "n = 3 (Hf29Si3O64)", "note": "No value in r²SCAN+rVV10. It's unstable against some strain, so nothing that rests on its stiffness is given. In r²SCAN+rVV10 the polar cell lies 28% of the way from the pure phase to the tetragonal phase, so its piezoelectric constants can be far from an undistorted one's. In r²SCAN+rVV10 and PBEsol the polar cell would deform if it were wholly free.", "LDA": -2.25}, {"member": "n = 4 (Hf28Si4O64)", "note": "No value in r²SCAN+rVV10. It relaxed to a structure nearer to the Pbcn phase."}, {"member": "n = 6 (Hf26Si6O64)", "note": "No value in r²SCAN+rVV10. It relaxed to a structure nearer to the tetragonal phase."}], "agreement": {"margin": 0.015, "all methods": {"on_each_member's_sign": {"agree": 3, "disagree": 0}, "on_each_pair's_order": {"agree": 3, "disagree": 0}}, "r²SCAN+rVV10 against LDA": {"on_each_member's_sign": {"agree": 3, "disagree": 0}, "on_each_pair's_order": {"agree": 3, "disagree": 0}, "mean_difference": -0.01, "mean_absolute_difference_as_percent_of_the_mean_size": 5.6, "mean_absolute_difference_in_changes_between_members_as_percent_of_their_mean_size": 71.0}, "r²SCAN against LDA": {"on_each_member's_sign": {"agree": 3, "disagree": 0}, "on_each_pair's_order": {"agree": 3, "disagree": 0}, "mean_difference": 0.0, "mean_absolute_difference_as_percent_of_the_mean_size": 12.5, "mean_absolute_difference_in_changes_between_members_as_percent_of_their_mean_size": 161.3}, "PBEsol against LDA": {"on_each_member's_sign": {"agree": 3, "disagree": 0}, "on_each_pair's_order": {"agree": 3, "disagree": 0}, "mean_difference": 0.0533, "mean_absolute_difference_as_percent_of_the_mean_size": 5.8, "mean_absolute_difference_in_changes_between_members_as_percent_of_their_mean_size": 61.3}, "HSE06 against LDA": {"on_each_member's_sign": {"agree": 3, "disagree": 0}, "on_each_pair's_order": {"agree": 3, "disagree": 0}, "mean_difference": -0.137, "mean_absolute_difference_as_percent_of_the_mean_size": 17.3, "mean_absolute_difference_in_changes_between_members_as_percent_of_their_mean_size": 254.8}}}, {"quantity": "the polar phase's d33 with its plane clamped, in pm/V", "methods_and_checks": ["DFT, for one domain at 0 K, from structures that the learned potential PET-MAD proposed. Each functional has its own relaxations. Signs are for an axis along the polarisation, as counted from the fluorite structure. This quantity wasn't checked against measurements in HfO2 or ZrO2."], "members": [{"member": "n = 0 (Hf32O64)", "r²SCAN+rVV10": -3.42, "r²SCAN": -3.1, "PBEsol": -3.42, "LDA": -3.64, "HSE06": -3.11}, {"member": "n = 1 (Hf31SiO64)", "r²SCAN+rVV10": -3.74, "r²SCAN": -3.67, "PBEsol": -3.8, "LDA": -3.87, "HSE06": -3.79}, {"member": "n = 2 (Hf30Si2O64)", "note": "Its own record lists a doubt. The polar phase's softest strain has a modulus of 50 GPa in r²SCAN+rVV10, 33 GPa in r²SCAN, 47 GPa in PBEsol, 63 GPa in LDA and 19 GPa in HSE06, so the constants d that involve it are uncertain.", "r²SCAN+rVV10": -4.95, "r²SCAN": -5.57, "PBEsol": -4.92, "LDA": -4.46, "HSE06": -6.91}, {"member": "n = 3 (Hf29Si3O64)", "note": "No value in r²SCAN+rVV10. It's unstable against some strain, so nothing that rests on its stiffness is given. In r²SCAN+rVV10 the polar cell lies 28% of the way from the pure phase to the tetragonal phase, so its piezoelectric constants can be far from an undistorted one's. In r²SCAN+rVV10 and PBEsol the polar cell would deform if it were wholly free. The polar phase's softest strain has a modulus of 19 GPa in LDA, so the constants d that involve it are uncertain.", "LDA": -8.65}, {"member": "n = 4 (Hf28Si4O64)", "note": "No value in r²SCAN+rVV10. It relaxed to a structure nearer to the Pbcn phase."}, {"member": "n = 6 (Hf26Si6O64)", "note": "No value in r²SCAN+rVV10. It relaxed to a structure nearer to the tetragonal phase."}], "agreement": {"margin": 0.05, "all methods": {"on_each_member's_sign": {"agree": 3, "disagree": 0}, "on_each_pair's_order": {"agree": 3, "disagree": 0}}, "r²SCAN+rVV10 against LDA": {"on_each_member's_sign": {"agree": 3, "disagree": 0}, "on_each_pair's_order": {"agree": 3, "disagree": 0}, "mean_difference": -0.0467, "mean_absolute_difference_as_percent_of_the_mean_size": 7.0, "mean_absolute_difference_in_changes_between_members_as_percent_of_their_mean_size": 86.6}, "r²SCAN against LDA": {"on_each_member's_sign": {"agree": 3, "disagree": 0}, "on_each_pair's_order": {"agree": 3, "disagree": 0}, "mean_difference": -0.123, "mean_absolute_difference_as_percent_of_the_mean_size": 15.5, "mean_absolute_difference_in_changes_between_members_as_percent_of_their_mean_size": 201.2}, "PBEsol against LDA": {"on_each_member's_sign": {"agree": 3, "disagree": 0}, "on_each_pair's_order": {"agree": 3, "disagree": 0}, "mean_difference": -0.0567, "mean_absolute_difference_as_percent_of_the_mean_size": 6.3, "mean_absolute_difference_in_changes_between_members_as_percent_of_their_mean_size": 82.9}, "HSE06 against LDA": {"on_each_member's_sign": {"agree": 3, "disagree": 0}, "on_each_pair's_order": {"agree": 3, "disagree": 0}, "mean_difference": -0.613, "mean_absolute_difference_as_percent_of_the_mean_size": 25.6, "mean_absolute_difference_in_changes_between_members_as_percent_of_their_mean_size": 363.4}}}, {"quantity": "the tetragonal phase's mean static permittivity", "methods_and_checks": ["DFT, for one domain at 0 K, from structures that the learned potential PET-MAD proposed. Each functional has its own relaxations. Against measurements, the static permittivity of stress-free cells in r²SCAN+rVV10 had errors of −31 to +145% (8 values) in HfO2 and its alloys and −11 to +27% (6 values) in ZrO2 and its alloys."], "members": [{"member": "n = 0 (Hf32O64)", "r²SCAN+rVV10": 79.6, "r²SCAN": 122.1, "PBEsol": 85.4, "LDA": 56.2, "HSE06": 81.3}, {"member": "n = 1 (Hf31SiO64)", "note": "In r²SCAN and HSE06 the tetragonal cell has distorted with the cell's own period, and only 35% of the Hf and Zr that could have eight bonds keep them. That can halve its permittivity. The other methods are in a less distorted form. In r²SCAN+rVV10 the tetragonal cell would deform if it were wholly free, so its permittivity is only that of a held cell. The other methods weren't tested for that.", "PBEsol": 69.6, "LDA": 44.1, "HSE06": 26.1}, {"member": "n = 2 (Hf30Si2O64)", "note": "In every method the tetragonal cell has distorted with the cell's own period, and only 53 to 63% of the Hf and Zr that could have eight bonds keep them. That can halve its permittivity. In r²SCAN+rVV10 the tetragonal cell would deform if it were wholly free, so its permittivity is only that of a held cell. The other methods weren't tested for that.", "PBEsol": 45.2, "LDA": 43.4, "HSE06": 79.7}, {"member": "n = 3 (Hf29Si3O64)", "note": "In every method the tetragonal cell has distorted with the cell's own period, and only 48 to 66% of the Hf and Zr that could have eight bonds keep them. That can halve its permittivity.", "r²SCAN+rVV10": 30.7, "r²SCAN": 30.8, "PBEsol": 31.8, "LDA": 34.1, "HSE06": 29.3}, {"member": "n = 4 (Hf28Si4O64)", "note": "In every method the tetragonal cell has distorted with the cell's own period, and only 29 to 43% of the Hf and Zr that could have eight bonds keep them. That can halve its permittivity. In r²SCAN+rVV10 the tetragonal cell would deform if it were wholly free, so its permittivity is only that of a held cell. The other methods weren't tested for that.", "PBEsol": 26.9, "LDA": 27.6, "HSE06": 24.4}, {"member": "n = 6 (Hf26Si6O64)", "note": "In every method the tetragonal cell has distorted with the cell's own period, and only 38 to 50% of the Hf and Zr that could have eight bonds keep them. That can halve its permittivity.", "r²SCAN+rVV10": 23.4}]}, {"quantity": "the monoclinic phase's mean static permittivity", "methods_and_checks": ["DFT, for one domain at 0 K, from structures that the learned potential PET-MAD proposed. Each functional has its own relaxations. Against measurements, the static permittivity of stress-free cells in r²SCAN+rVV10 had errors of −31 to +145% (8 values) in HfO2 and its alloys and −11 to +27% (6 values) in ZrO2 and its alloys."], "members": [{"member": "n = 0 (Hf32O64)", "r²SCAN+rVV10": 17.3, "r²SCAN": 17.6, "PBEsol": 18.2, "LDA": 17.5, "HSE06": 17.0}, {"member": "n = 1 (Hf31SiO64)", "r²SCAN+rVV10": 17.3, "r²SCAN": 17.4, "PBEsol": 18.5, "LDA": 17.7, "HSE06": 16.8}, {"member": "n = 2 (Hf30Si2O64)", "r²SCAN+rVV10": 17.0, "r²SCAN": 17.3, "PBEsol": 18.0, "LDA": 17.3, "HSE06": 16.7}, {"member": "n = 3 (Hf29Si3O64)", "note": "In r²SCAN+rVV10, r²SCAN and HSE06 the monoclinic cell lies 27 to 36% of the way from the pure phase to the polar phase or the tetragonal phase, so its permittivity can be far from an undistorted one's.", "r²SCAN+rVV10": 18.4, "r²SCAN": 18.8, "PBEsol": 18.1, "LDA": 17.9, "HSE06": 18.0}, {"member": "n = 4 (Hf28Si4O64)", "note": "In every method the monoclinic cell lies 28 to 35% of the way from the pure phase to the tetragonal phase, so its permittivity can be far from an undistorted one's.", "r²SCAN+rVV10": 19.5, "r²SCAN": 19.9, "PBEsol": 19.2, "LDA": 17.9, "HSE06": 19.4}, {"member": "n = 6 (Hf26Si6O64)", "note": "In r²SCAN+rVV10, r²SCAN and HSE06 the monoclinic cell lies 25 to 26% of the way from the pure phase to the polar phase, so its permittivity can be far from an undistorted one's.", "r²SCAN+rVV10": 19.0, "r²SCAN": 20.2, "PBEsol": 18.9, "LDA": 18.1, "HSE06": 18.6}], "agreement": {"margin": 0.2, "all methods": {"on_each_member's_sign": {"agree": 6, "disagree": 0}, "on_each_pair's_order": {"agree": 5, "disagree": 2, "too_close_to_tell": 8}}, "r²SCAN against r²SCAN+rVV10": {"on_each_member's_sign": {"agree": 6, "disagree": 0}, "on_each_pair's_order": {"agree": 12, "disagree": 1, "too_close_to_tell": 2}, "mean_difference": 0.45, "mean_absolute_difference_as_percent_of_the_mean_size": 2.5, "mean_absolute_difference_in_changes_between_members_as_percent_of_their_mean_size": 31.6}, "PBEsol against r²SCAN+rVV10": {"on_each_member's_sign": {"agree": 6, "disagree": 0}, "on_each_pair's_order": {"agree": 10, "disagree": 1, "too_close_to_tell": 4}, "mean_difference": 0.4, "mean_absolute_difference_as_percent_of_the_mean_size": 3.5, "mean_absolute_difference_in_changes_between_members_as_percent_of_their_mean_size": 66.3}, "LDA against r²SCAN+rVV10": {"on_each_member's_sign": {"agree": 6, "disagree": 0}, "on_each_pair's_order": {"agree": 8, "disagree": 0, "too_close_to_tell": 7}, "mean_difference": -0.35, "mean_absolute_difference_as_percent_of_the_mean_size": 3.6, "mean_absolute_difference_in_changes_between_members_as_percent_of_their_mean_size": 76.5}, "HSE06 against r²SCAN+rVV10": {"on_each_member's_sign": {"agree": 6, "disagree": 0}, "on_each_pair's_order": {"agree": 13, "disagree": 0, "too_close_to_tell": 2}, "mean_difference": -0.333, "mean_absolute_difference_as_percent_of_the_mean_size": 1.8, "mean_absolute_difference_in_changes_between_members_as_percent_of_their_mean_size": 12.8}}}]}